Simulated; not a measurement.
{"formula": "LiHgPO4", "space_group": "P-42_1m", "property": "quasiparticle band gap", "method": {"name": "G₀W₀ from r²SCAN, without phonons or spin–orbit coupling, but for the values that name the coupling", "program": "dft", "known_error": "In our tests on 25 oxides such as SnO₂, CaO and LaAlO₃, G₀W₀ from r²SCAN missed 12 measured band gaps by 0.4 eV on average, either way, and lay 0.3 above 13 edges of absorption."}, "notes": ["For the gap with spin–orbit coupling, each band edge is moved as the coupling moves it in r²SCAN.", "Excitons absorb light below this gap: by some tens of meV in a covalent semiconductor, by up to several tenths of an eV in an oxide, and by 1 to 4 eV where molecular ions or separate groups, such as NO₂⁻ or VO₄³⁻, hold them.", "The DFT code gives the quasiparticle levels, and our own scripts extrapolate them in plane waves and k-points and interpolate them onto a denser mesh of k-points.", "Coordinates of k are in the reciprocal axes of the conventional cell."], "values": {"band_gap_eV": 4.66, "gap_type": "indirect", "valence_top_at": "near k = (0.43, 0, 0.11)", "conduction_bottom_at": "Γ", "least_direct_gap_eV": 5.3, "least_direct_gap_at": "Γ", "numerical_error_eV": 0.08, "quasiparticle_weight_at_valence_top": 0.79, "quasiparticle_weight_at_conduction_bottom": 0.83, "gap_between_the_same_states_in_r²SCAN_eV": 2.5, "gap_between_the_same_states_with_bare_exchange_eV": 11.5, "band_gap_with_spin_orbit_eV": 4.62, "valence_top_with_spin_orbit_at": "near k = (0.46, 0, 0)", "least_direct_gap_with_spin_orbit_eV": 5.24}, "structure": {"cell": {"a": 4.606, "c": 8.086}, "sites": [["Li", "2a", 0, 0, 0], ["Hg", "2c", 0, 0.5, 0.3363], ["P", "2c", 0, 0.5, 0.7621], ["O", "4e", 0.1836, 0.6836, 0.6396], ["O", "4e", 0.3072, 0.8072, 0.1287]], "relaxed_in": "r²SCAN", "starting_structure": "a measured one from the Crystallography Open Database"}, "ground_state": {"method": "r²SCAN", "program": "dft", "energy_above_hull_meV_per_atom": 0, "band_gap_eV": 2.5, "band_gap_with_spin_orbit_eV": 2.46, "magnetic_order": "none"}, "notes_on_the_results": {"notes": ["On 64 k-points, with the screening and the empty bands cut off at 100 eV, G₀W₀'s gap is an unconverged 4.29 eV. Extrapolating the mesh, from 32 and 64 points, changes that by −0.01 eV. Extrapolating the basis, by runs with harder PAW files and cutoffs of up to 260 eV on a coarser mesh, and by a remainder that is fitted to higher cutoffs in small cells, changes it by +0.37 eV. An edge lies between the mesh's points, where the correction is interpolated. The numerical error is about ±0.08 eV, mostly from the basis."]}, "run_times": {"this_property": ["G₀W₀@r²SCAN quasiparticle energies with their ground state, 5 runs (14 atoms): from 12 s (4 k-points, 441 bands, 100 eV screening cutoff) to 86 s (4 k-points, 1,685 bands, 260 eV screening cutoff) on 4 vCPUs (Intel Xeon), summing to 3.9 min.", "G₀W₀@r²SCAN quasiparticle energies with their ground state (14 atoms, 64 k-points, 441 bands, 100 eV screening cutoff): 29 s on 16 vCPUs (AMD EPYC).", "r²SCAN single point with band energies, 2 runs (14 atoms, 75 k-points): 7 s (bands at 2 k-points) and 9 s (bands at 11 k-points) on 4 vCPUs (Intel Xeon).", "r²SCAN+SOC single point with band energies (14 atoms, 75 k-points, with a search for the band edges over many further k-points): 7 s on 16 vCPUs (AMD EPYC).", "Together these used 26 vCPU-minutes."]}}